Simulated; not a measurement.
{"series": "CH3C*, on the clean faces of conductors", "what_changes": "the face", "about": "These values are gathered from the members' own records, and the series may have further members that aren't given here. A pair of members is compared in the methods that have both. The methods disagree on it if two put it in opposite orders, each by more than any stated margin, and it's otherwise too close to tell if one is within that margin. Signs are counted likewise. A percentage is null where the mean size is within the margin. Agreement between methods doesn't show that they're right.", "quantities": [{"quantity": "the energy of 2 CH4(g) → CH3C* + 2.5 H2(g), in eV", "methods_and_checks": ["Plane-wave PAW DFT. rev-vdW-DF2 made the structures and vibrations, from starts that learned potentials proposed, and r²SCAN+rVV10, optB88-vdW and RPBE are single points on those structures. optB88-vdW is close kin to rev-vdW-DF2, so their agreement shows little, and RPBE has no dispersion, so it binds large fragments too weakly. A star marks what is adsorbed. Each fragment is alone in its cell on a clean face, where a film that grows is crowded and rough. Energies are electronic, with no zero-point energy unless they say so. Against 9 binding energies of H, O and small molecules on Ru, Rh and Ir, derived from measurements, the mean absolute error was 0.33 eV (29% of the mean size) in rev-vdW-DF2, 0.49 (43%) in r²SCAN+rVV10, 0.33 (29%) in optB88-vdW and 0.29 (25%) in RPBE. In rev-vdW-DF2, all of them were too strong. RPBE's error is mostly that of NH₃ and two alkanes, which it binds too weakly or not at all. In rev-vdW-DF2, 7 differences between them of over 0.2 eV (0.61 on average) were 25% off, and 100% had the right sign. So rev-vdW-DF2 missed our pass mark (0.2 eV and 25%, with differences under 50% off and 85% right in sign). Trends between faces are barely tested. No measured case had a halogen, a precursor or a large ligand, or was on Mo or a compound."], "members": [{"member": "Al₃Sc(111)", "rev-vdW-DF2": 1.98, "r²SCAN+rVV10": 2.21, "optB88-vdW": 1.9, "RPBE": 2.7}, {"member": "Al₃Ta(110)", "rev-vdW-DF2": 2.04, "r²SCAN+rVV10": 2.35, "optB88-vdW": 1.98, "RPBE": 2.71}, {"member": "Al₃Ti(110)", "rev-vdW-DF2": 1.9, "r²SCAN+rVV10": 2.18, "optB88-vdW": 1.82, "RPBE": 2.59}, {"member": "C49-TiSi₂(021)", "rev-vdW-DF2": 1.42, "r²SCAN+rVV10": 1.53, "optB88-vdW": 1.41, "RPBE": 2.07}, {"member": "C54-TiSi₂(111)", "rev-vdW-DF2": 1.86, "r²SCAN+rVV10": 2.11, "optB88-vdW": 1.88, "RPBE": 2.6}, {"member": "C54-TiSi₂(131)", "rev-vdW-DF2": 1.32, "r²SCAN+rVV10": 1.49, "optB88-vdW": 1.3, "RPBE": 2.07}, {"member": "Co(0001)", "rev-vdW-DF2": 1.32, "r²SCAN+rVV10": 1.84, "optB88-vdW": 1.34, "RPBE": 2.09}, {"member": "CoAl(110)", "rev-vdW-DF2": 1.17, "r²SCAN+rVV10": 1.27, "optB88-vdW": 1.23, "RPBE": 1.81}, {"member": "CoSi(100)", "rev-vdW-DF2": 1.81, "r²SCAN+rVV10": 1.88, "optB88-vdW": 1.8, "RPBE": 2.6}, {"member": "CoSi₂(110)", "rev-vdW-DF2": 1.62, "r²SCAN+rVV10": 1.64, "optB88-vdW": 1.63, "RPBE": 2.2}, {"member": "CoSi₂(111)", "rev-vdW-DF2": 2.39, "r²SCAN+rVV10": 2.53, "optB88-vdW": 2.4, "RPBE": 2.95}, {"member": "CsCl-type RuSi(110)", "rev-vdW-DF2": 1.9, "r²SCAN+rVV10": 2.13, "optB88-vdW": 1.91, "RPBE": 2.69}, {"member": "Cu(111)", "rev-vdW-DF2": 2.84, "r²SCAN+rVV10": 2.94, "optB88-vdW": 2.85, "RPBE": 3.45}, {"member": "D0₂₃-ZrAl₃(110)", "rev-vdW-DF2": 1.97, "r²SCAN+rVV10": 2.14, "optB88-vdW": 1.89, "RPBE": 2.58}, {"member": "HfN(100)", "rev-vdW-DF2": 2.75, "r²SCAN+rVV10": 2.8, "optB88-vdW": 2.72, "RPBE": 3.47}, {"member": "HfSi(210)", "rev-vdW-DF2": 1.63, "r²SCAN+rVV10": 1.81, "optB88-vdW": 1.62, "RPBE": 2.39}, {"member": "Ir(100)", "rev-vdW-DF2": 0.6, "r²SCAN+rVV10": 0.63, "optB88-vdW": 0.69, "RPBE": 1.32}, {"member": "Ir(111)", "rev-vdW-DF2": 0.64, "r²SCAN+rVV10": 0.71, "optB88-vdW": 0.71, "RPBE": 1.35}, {"member": "Ir(211)", "rev-vdW-DF2": 0.73, "r²SCAN+rVV10": 0.8, "optB88-vdW": 0.78, "RPBE": 1.37}, {"member": "IrAl(110)", "rev-vdW-DF2": 1.66, "r²SCAN+rVV10": 1.77, "optB88-vdW": 1.74, "RPBE": 2.22}, {"member": "IrSi(011)", "rev-vdW-DF2": 2.14, "r²SCAN+rVV10": 2.36, "optB88-vdW": 2.13, "RPBE": 2.69}, {"member": "Mo(110)", "rev-vdW-DF2": 0.72, "r²SCAN+rVV10": 0.79, "optB88-vdW": 0.74, "RPBE": 1.35}, {"member": "Mo(111)", "rev-vdW-DF2": 1.1, "r²SCAN+rVV10": 1.23, "optB88-vdW": 1.18, "RPBE": 1.92}, {"member": "Mo(321)", "rev-vdW-DF2": 0.87, "r²SCAN+rVV10": 0.97, "optB88-vdW": 0.95, "RPBE": 1.71}, {"member": "Mo₃Si(110)", "rev-vdW-DF2": 1.8, "r²SCAN+rVV10": 2.08, "optB88-vdW": 1.81, "RPBE": 2.43}, {"member": "Mo₅Si₃(110)", "rev-vdW-DF2": 1.36, "r²SCAN+rVV10": 1.54, "optB88-vdW": 1.36, "RPBE": 2.04}, {"member": "NbSi₂(10-12)", "rev-vdW-DF2": 1.33, "r²SCAN+rVV10": 1.51, "optB88-vdW": 1.31, "RPBE": 2.03}, {"member": "Ni(111)", "rev-vdW-DF2": 1.25, "r²SCAN+rVV10": 1.58, "optB88-vdW": 1.27, "RPBE": 1.95}, {"member": "NiAl(100)", "note": "In DFT 1 of its 2 starts didn't stay whole, and the lowest of those became CH2C* + H*, so this minimum may be a high and short-lived one, whose energy is no guide to how strongly the face binds it.", "rev-vdW-DF2": 1.39, "r²SCAN+rVV10": 1.6, "optB88-vdW": 1.3, "RPBE": 1.87}, {"member": "NiAl(110)", "rev-vdW-DF2": 2.1, "r²SCAN+rVV10": 2.25, "optB88-vdW": 2.09, "RPBE": 2.74}, {"member": "NiSi(010)", "rev-vdW-DF2": 1.44, "r²SCAN+rVV10": 1.53, "optB88-vdW": 1.42, "RPBE": 2.07}, {"member": "NiSi(111)", "rev-vdW-DF2": 1.54, "r²SCAN+rVV10": 1.65, "optB88-vdW": 1.54, "RPBE": 2.2}, {"member": "NiSi₂(111)", "rev-vdW-DF2": 2.52, "r²SCAN+rVV10": 2.86, "optB88-vdW": 2.45, "RPBE": 3.09}, {"member": "Ni₂Al₃(10-11)", "rev-vdW-DF2": 0.95, "r²SCAN+rVV10": 1.01, "optB88-vdW": 0.88, "RPBE": 1.52}, {"member": "Pt(111)", "rev-vdW-DF2": 0.78, "r²SCAN+rVV10": 0.79, "optB88-vdW": 0.83, "RPBE": 1.48}, {"member": "PtSi(011)", "note": "It moves an atom of the slab by 0.78 Å, so it doesn't simply lie on the face as that was cut.", "rev-vdW-DF2": 2.44, "r²SCAN+rVV10": 2.55, "optB88-vdW": 2.39, "RPBE": 3.07}, {"member": "Rh(100)", "rev-vdW-DF2": 0.75, "r²SCAN+rVV10": 0.79, "optB88-vdW": 0.83, "RPBE": 1.5}, {"member": "Rh(111)", "rev-vdW-DF2": 0.84, "r²SCAN+rVV10": 0.91, "optB88-vdW": 0.88, "RPBE": 1.55}, {"member": "Rh(211)", "rev-vdW-DF2": 0.93, "r²SCAN+rVV10": 1.0, "optB88-vdW": 0.97, "RPBE": 1.58}, {"member": "RhAl(110)", "rev-vdW-DF2": 2.18, "r²SCAN+rVV10": 2.37, "optB88-vdW": 2.24, "RPBE": 2.78}, {"member": "Ru(0001)", "rev-vdW-DF2": 0.8, "r²SCAN+rVV10": 0.89, "optB88-vdW": 0.83, "RPBE": 1.51}, {"member": "Ru(10-11)", "rev-vdW-DF2": 0.43, "r²SCAN+rVV10": 0.49, "optB88-vdW": 0.52, "RPBE": 1.2}, {"member": "Ru(10-15)", "rev-vdW-DF2": 0.95, "r²SCAN+rVV10": 1.02, "optB88-vdW": 1.05, "RPBE": 1.8}, {"member": "RuAl(100)", "rev-vdW-DF2": 2.73, "r²SCAN+rVV10": 3.1, "optB88-vdW": 2.68, "RPBE": 3.32}, {"member": "RuAl(110)", "rev-vdW-DF2": 0.97, "r²SCAN+rVV10": 1.01, "optB88-vdW": 1.02, "RPBE": 1.61}, {"member": "ScSi(010)", "rev-vdW-DF2": 1.96, "r²SCAN+rVV10": 2.2, "optB88-vdW": 1.92, "RPBE": 2.7}, {"member": "TaSi₂(10-12)", "rev-vdW-DF2": 1.31, "r²SCAN+rVV10": 1.49, "optB88-vdW": 1.29, "RPBE": 2.03}, {"member": "TiN(100)", "rev-vdW-DF2": 2.95, "r²SCAN+rVV10": 3.13, "optB88-vdW": 2.93, "RPBE": 3.68}, {"member": "TiSi(210)", "rev-vdW-DF2": 1.65, "r²SCAN+rVV10": 1.85, "optB88-vdW": 1.66, "RPBE": 2.46}, {"member": "Ti₅Si₃(0001)", "note": "It has no spin in r²SCAN+rVV10, which would make the slab a stronger magnet. Its energy includes rev-vdW-DF2's change with spin less the clean slab's, of -0.02 eV. It had the program's warning on its electronic state: unconfirmed state.", "rev-vdW-DF2": 0.68, "r²SCAN+rVV10": 0.82, "optB88-vdW": 0.71, "RPBE": 1.52}, {"member": "W(110)", "rev-vdW-DF2": 0.43, "r²SCAN+rVV10": 0.41, "optB88-vdW": 0.48, "RPBE": 1.04}, {"member": "ZrSi₂(021)", "rev-vdW-DF2": 1.46, "r²SCAN+rVV10": 1.62, "optB88-vdW": 1.47, "RPBE": 2.09}, {"member": "hexagonal MoSi₂(10-11)", "rev-vdW-DF2": 1.63, "r²SCAN+rVV10": 1.74, "optB88-vdW": 1.65, "RPBE": 2.35}, {"member": "tetragonal MoSi₂(110)", "rev-vdW-DF2": 0.94, "r²SCAN+rVV10": 1.08, "optB88-vdW": 0.93, "RPBE": 1.59}, {"member": "tetragonal MoSi₂(112)", "rev-vdW-DF2": 1.38, "r²SCAN+rVV10": 1.54, "optB88-vdW": 1.35, "RPBE": 2.04}, {"member": "tetragonal WSi₂(112)", "rev-vdW-DF2": 1.34, "r²SCAN+rVV10": 1.5, "optB88-vdW": 1.32, "RPBE": 2.02}, {"member": "β-Mo₂N(001)", "rev-vdW-DF2": 0.92, "r²SCAN+rVV10": 1.09, "optB88-vdW": 1.0, "RPBE": 1.8}, {"member": "γ-TiAl(110)", "rev-vdW-DF2": 1.45, "r²SCAN+rVV10": 1.62, "optB88-vdW": 1.43, "RPBE": 2.18}, {"member": "δ-Ni₂Si(100)", "rev-vdW-DF2": 2.02, "r²SCAN+rVV10": 2.04, "optB88-vdW": 2.13, "RPBE": 2.81}, {"member": "ε-TaN(10-11)", "rev-vdW-DF2": 0.82, "r²SCAN+rVV10": 0.91, "optB88-vdW": 0.76, "RPBE": 1.42}, {"member": "η₂-CuAl(001)", "rev-vdW-DF2": 2.16, "r²SCAN+rVV10": 2.36, "optB88-vdW": 2.08, "RPBE": 2.7}, {"member": "θ-CuAl₂(001)", "rev-vdW-DF2": 1.51, "r²SCAN+rVV10": 1.7, "optB88-vdW": 1.39, "RPBE": 1.96}, {"member": "θ-CuAl₂(101)", "rev-vdW-DF2": 2.43, "r²SCAN+rVV10": 2.6, "optB88-vdW": 2.38, "RPBE": 3.0}], "agreement": {"margin": 0.05, "all methods but RPBE": {"on_each_member's_sign": {"agree": 63, "disagree": 0}, "on_each_pair's_order": {"agree": 1742, "disagree": 37, "too_close_to_tell": 174}}, "all methods": {"on_each_member's_sign": {"agree": 63, "disagree": 0}, "on_each_pair's_order": {"agree": 1704, "disagree": 66, "too_close_to_tell": 183}}, "r²SCAN+rVV10 against rev-vdW-DF2": {"on_each_member's_sign": {"agree": 63, "disagree": 0}, "on_each_pair's_order": {"agree": 1779, "disagree": 23, "too_close_to_tell": 151}, "mean_difference": 0.15, "mean_absolute_difference_as_percent_of_the_mean_size": 10.0, "mean_absolute_difference_in_changes_between_members_as_percent_of_their_mean_size": 14.4}, "optB88-vdW against rev-vdW-DF2": {"on_each_member's_sign": {"agree": 63, "disagree": 0}, "on_each_pair's_order": {"agree": 1806, "disagree": 2, "too_close_to_tell": 145}, "mean_difference": 0.00397, "mean_absolute_difference_as_percent_of_the_mean_size": 2.9, "mean_absolute_difference_in_changes_between_members_as_percent_of_their_mean_size": 8.4}, "RPBE against rev-vdW-DF2": {"on_each_member's_sign": {"agree": 63, "disagree": 0}, "on_each_pair's_order": {"agree": 1756, "disagree": 26, "too_close_to_tell": 171}, "mean_difference": 0.678, "mean_absolute_difference_as_percent_of_the_mean_size": 45.0, "mean_absolute_difference_in_changes_between_members_as_percent_of_their_mean_size": 14.2}}}]}